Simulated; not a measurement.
{"formula": "Pb2ZrTiO6", "space_group": "I4mm", "property": "spin–orbit splittings at the band edges", "method": {"name": "r²SCAN with spin–orbit coupling", "program": "dft", "known_error": "In our tests on 11 semiconductors with no atom heavier than tellurium, r²SCAN's split-off energies were typically 5% under the measured ones (in Carrier and Wei, arXiv:cond-mat/0403409), while its gaps are usually too narrow, and its spin splittings have had only one test against measurement (Sakano et al., arXiv:1205.3005)."}, "notes": ["The bands, and so the gap, were made self-consistent with spin–orbit coupling, with no atom moved.", "Coordinates of k are in the reciprocal axes of the conventional cell.", "The remaining notes are on the crystal's structure and ground state.", "The gap in r²SCAN is typically 20 to 30% too narrow, by our tests."], "caution": "The crystal's structure or ground state is in some doubt; see the notes after the results.", "values": {"r²SCAN_gap_without_the_coupling_eV": 2.61, "r²SCAN_gap_with_the_coupling_eV": 2.54, "valence_top_at": "near k = (0.49, 0.49, 0)", "conduction_bottom_at": "near k = (0.02, 0.02, 1)", "valence_spin_splitting_meV": 13, "valence_spin_splitting_coefficient_α_eV_Å": 0.38, "conduction_spin_splitting_meV": 24, "conduction_spin_splitting_coefficient_α_eV_Å": 0.46}, "structure": {"cell": {"a": 5.679, "c": 8.428}, "sites": [["Pb", "4b", 0, 0.5, 0], ["Zr", "2a", 0, 0, 0.2235], ["Ti", "2a", 0, 0, 0.7208], ["O", "2a", 0, 0, 0.4527], ["O", "2a", 0, 0, 0.9351], ["O", "8c", 0.2427, 0.2427, 0.6829]], "relaxed_in": "r²SCAN", "starting_structure": "an ordered model of a disordered alloy, made by putting other elements into a structure from the Materials Project or the Crystallography Open Database and relaxing it with the learned potential PET-OMat"}, "ground_state": {"method": "r²SCAN", "program": "dft", "energy_above_hull_meV_per_atom": 31, "magnetic_order": "none"}, "notes_on_the_results": {"notes": ["Without the coupling, neither edge is a threefold level that lies clear of the other bands, so no split-off energy is given.", "Spins at the valence edge: the band's two branches lie 13 meV apart. The edge lies 0.016 Å⁻¹ from the zone-boundary point k = (0.5, 0.5, 0), where time reversal makes them meet, and 2.9 meV higher than the band there. Near that point they part by 2αk, with a linear coefficient α of 0.38 eV Å along [1 1 0], 0.17 along [1 −1 0], and next to nothing at right angles to both. The spins circle round the point at right angles to k, in Rashba's pattern. Their component along any one axis makes up at most 84% of their squared length, with each direction of k weighted by its splitting squared. By the same measure, Rashba's pattern makes up 86%. The points that are equivalent to it, or nearly, have other axes, and over them all the share is 50%.", "Spins at the conduction edge: the band's two branches lie 24 meV apart. The edge lies 0.026 Å⁻¹ from the zone-boundary point k = (0, 0, 1), where time reversal makes them meet, and 6.2 meV lower than the band there. Near that point they part by 2αk, with a linear coefficient α of 0.46 eV Å across [0 0 1] and next to nothing along it. The spins circle round the point at right angles to k, in Rashba's pattern. Their component along any one axis makes up at most 50% of their squared length, with each direction of k weighted by its splitting squared. By the same measure, Rashba's pattern makes up 100%.", "The remaining notes are on the crystal's structure and ground state.", "Another structure of this formula, one from the Materials Project in space group P4mm, lies 10 meV per atom below the crystal."]}, "run_times": {"this_property": ["r²SCAN+SOC single point with band energies (10 atoms, 75 k-points, with a search for the band edges over many further k-points): 26 s on 16 vCPUs (AMD EPYC)."]}}